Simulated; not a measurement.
{"formula": "Na5GdMo4O16", "space_group": "I4_1/a", "property": "orbital make-up of the electronic states", "method": {"name": "r²SCAN, with Löwdin's projections of the states", "program": "our DFT code", "known_error": "In our tests on 61 crystals, our DFT code and VASP agreed within 0.05 eV on a centre and 1 point on a share nine times in ten, but another choice of orbitals often changes a share by 10 to 60% of itself, and typically moves a centre by 0.1 eV, or by 0.3 for an early metal's d and 0.7 for a metal's p."}, "notes": ["Our DFT code projects the states on free atoms' orbitals, made orthogonal by Löwdin's method, and our own script averages over energy, so counts and shares are approximate.", "A shell's centre is the mean energy of the middle 80% of its filled states, over all its element's atoms, and its marks are the means around their 10% and 90% points. Its count includes its share of the bonds, so a formally empty shell has one too.", "What a shell has below the lowest energy that is counted, as in the 2s bands of N, O and F, is left out, so its count can be short.", "r²SCAN puts Gd's filled 4f states about 3 eV too high, and its empty ones too low.", "Energies are from the valence-band top, and states are counted down to −12 eV. A shell may have gaps between its marks, so its centre is a mean and needn't be a level. Weight in a distant band can pull a mark far out, and the centre too.", "The shares of the highest filled and the lowest empty state are means over any states that are degenerate with them. Those within 0.3 eV can differ, since a flatter band nearby can outweigh that state.", "The rest of the states lies in shells that aren't named, such as most elements' outer s, or in no orbital, as between the atoms. Most metals' empty p shells aren't projected on, so their neighbours' counts and shares take in part of that weight.", "The d shell of Gd is wide enough to take in part of the neighbours' states, so its weight in the filled states can be too high.", "These states are calculated without spin–orbit coupling, which would split Gd 4f.", "The remaining notes are on the crystal's structure and ground state.", "In a wide-gap oxide of Ti, V, Nb, Ta, Mo or W, the gap in r²SCAN is typically 0 to 15% below the measured edge of absorption, by our tests.", "r²SCAN can choose the wrong magnetic order, or give one to a crystal that really has none."], "caution": "The crystal's structure or ground state is in some doubt; see the notes after the results.", "structure": {"origin_choice": 2, "cell": {"a": 11.432, "c": 11.368}, "sites": [["Na", "4a", 0, 0.25, 0.125], ["Na", "16f", 0.1215, 0.0459, 0.843], ["Gd", "4b", 0, 0.25, 0.625], ["Mo", "16f", 0.0943, 0.0686, 0.3611], ["O", "16f", 0.0297, 0.3983, 0.2746], ["O", "16f", 0.061, 0.3636, 0.7913], ["O", "16f", 0.0838, 0.4313, 0.562], ["O", "16f", 0.1803, 0.4656, 0.9822]], "relaxed_in": "r²SCAN", "starting_structure": "a calculated one from the Materials Project"}, "values": {"filled_shells": {"Gd 5d": {"electrons_per_atom": 1.1, "centre_eV": -2.74, "lower_mark_eV": -4.2, "upper_mark_eV": -0.8}, "Gd 4f": {"electrons_per_atom": 7.1, "centre_eV": -1.95, "lower_mark_eV": -2.4, "upper_mark_eV": -1.3}, "Mo 4d": {"electrons_per_atom": 3.4, "centre_eV": -3.55, "lower_mark_eV": -4.2, "upper_mark_eV": -2.7}, "O 2p": {"electrons_per_atom": 4.8, "centre_eV": -1.81, "lower_mark_eV": -3.9, "upper_mark_eV": -0.4}}, "shares_within_0.3_eV_of_the_valence_band_top_percent": {"O 2p": 97, "Mo 4d": 1, "Gd 4f": 1, "the rest": 2}, "shares_within_0.3_eV_of_the_conduction_band_bottom_percent": {"Mo 4d": 54, "O 2p": 32, "Gd 5d": 3, "Gd 4f": 3, "the rest": 8}, "shares_of_the_highest_filled_state_percent": {"O 2p": 97, "Gd 4f": 1, "the rest": 2}, "shares_of_the_lowest_empty_state_percent": {"Mo 4d": 55, "O 2p": 29, "Gd 5d": 4, "the rest": 12}, "other_spins_edge_below_the_valence_band_top_eV": 0.02, "other_spins_edge_above_the_conduction_band_bottom_eV": 0.01, "top_and_bottom_have_opposite_spins": false}, "ground_state": {"method": "r²SCAN", "program": "our DFT code", "energy_above_hull_meV_per_atom": 0, "magnetic_order": "ferromagnetic", "kind_of_order_is_decided_in_this_method": false}, "notes_on_the_results": {"notes": ["The remaining notes are on the crystal's structure and ground state.", "The magnetic order is undecided, since the lowest states are too close to rank with confidence."]}, "run_times": {"this_property": ["Our DFT code, r²SCAN single point with density of states (52 atoms, 3×3×3 k-mesh, 7×7×7 k-mesh for the density of states, spin-polarised): 3.6 min on 16 vCPUs (AMD EPYC)."]}}